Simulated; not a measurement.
{"formula": "K3SbS4", "space_group": "Cmc2_1", "property": "the electronic and static permittivities, Born charges and optical vibrations at Γ", "method": {"name": "the dielectric response, starting from the crystal as relaxed in HSE06", "program": "our DFT code", "run_in": "HSE06", "by_quantity": ["birefringence: HSE06, of the electrons alone, at long wavelengths; in size", "refractive index: HSE06, of the electrons alone, at long wavelengths"], "in_general": "Perturbation theory gives the electronic permittivity and, except in most magnets, the Born charges. Where it can't take the ground state's functional, another stands in. Harmonic vibrations give the ions' part. Against measurements, r²SCAN's electronic permittivity was typically 5% off (HSE06's 2%), at worst 31% high or 66% low, and the top frequency 3%. Across 120 crystals, r²SCAN's static permittivity was typically 4% off below 20, and 21% above. Our DFT code gives the electrons' response and force constants. A repeat uses VASP. Our own scripts take slopes where runs give only forces or Berry phases, impose symmetry and sum rules, find the modes, and apply Gonze and Lee's formulas.", "caveats": ["Our DFT code calculated the response to a field and the vibrations at Γ by perturbation theory in HSE06, for the relaxed crystal. The force constants come from a coarser k-mesh than usual, and are corrected by the change that r²SCAN shows between the two. The field's k-mesh was a little too coarse. So the response is corrected by two thirds of the change that r²SCAN shows from that mesh to a converged one, since HSE06's electronic permittivity changed by about that share in our tests.", "Those differ slightly, which adds to the error of any difference between the runs, and can by itself fail a check."]}, "caution": "Some of these results are doubtful; see the notes after them.", "structure": {"cell": {"a": 10.835, "b": 11.482, "c": 7.774}, "sites": [["K", "4a", 0, 0.1946, 0], ["K", "8b", 0.2188, 0.4627, 0.0056], ["Sb", "4a", 0, 0.2578, 0.5012], ["S", "4a", 0, 0.0756, 0.3653], ["S", "4a", 0, 0.406, 0.2937], ["S", "8b", 0.1761, 0.2747, 0.6732]], "relaxed_in": "HSE06", "starting_structure": "a measured one from the Crystallography Open Database"}, "values": {"electronic_permittivity": 3.41, "static_permittivity": 7.9, "refractive_index": 1.847, "birefringence": 0.011, "lowest_optical_vibration_at_Γ_in_cm⁻¹": -6, "highest_vibration_at_Γ_without_the_longitudinal_shift_in_cm⁻¹": 389, "highest_vibration_at_Γ_with_the_longitudinal_shift_in_cm⁻¹": 400}, "notes_on_the_results": {"notes": ["Our DFT code calculated the response to a field and the vibrations at Γ by perturbation theory in HSE06, for the relaxed crystal. The force constants come from a coarser k-mesh than usual, and are corrected by the change that r²SCAN shows between the two. The field's k-mesh was a little too coarse. So the response is corrected by two thirds of the change that r²SCAN shows from that mesh to a converged one, since HSE06's electronic permittivity changed by about that share in our tests. Uncorrected, its mean is 3.39.", "Electronic permittivity ε∞, with the ions held: 3.43 along a, 3.39 along b and 3.42 along c, with a mean of 3.41. Well below the gap and above the vibrations, the mean gives a refractive index of 1.847, and the birefringence is 0.011.", "Born charges in e, as means over directions: K1 +1.21 (principal values +1.09, +1.11 and +1.42), K2 +1.20 (principal values +1.05, +1.10 and +1.45), Sb +2.78, S1 −1.63 (principal values −2.23, −1.39 and −1.28), S2 −1.62 (principal values −2.22, −1.32 and −1.30), S3 −1.57 (principal values −2.10, −1.33 and −1.26). For a shift and a field along c they are +1.42, +1.10, +2.79, −1.39, −1.87 and −1.57.", "Static permittivity, with the ions free and the cell held: 9.49 along a, 6.97 along b and 7.26 along c, with a mean of 7.91. Of the 4.49 that the ions add to the mean, 1.25 comes from the vibration at 49 cm⁻¹ (kinetic energy 83% K and 10% Sb), 0.48 from that at 77 cm⁻¹ (78% K and 15% Sb) and 0.37 from that at 185 cm⁻¹ (77% S and 16% Sb). No mean frequency of the polar vibrations is given, since the lowest vibration came out imaginary.", "Optical vibrations at Γ, without the longitudinal shift, run from 6i to 389 cm⁻¹, and number 45. The lowest one's kinetic energy is 73% K and 20% S, and the highest one's 73% S and 27% Sb. With the field that a long polar wave brings, the highest frequency in any direction is 400 cm⁻¹.", "The lowest frequency is too near zero to tell whether the crystal would distort, since for such a vibration a real one under 20 cm⁻¹ can't be told from an imaginary one.", "By site, the lowest vibration's kinetic energy is 54% K1, 20% S3 and 19% K2."], "on_the_method": {"caveats": ["No mean frequency of the polar vibrations is given, since the lowest vibration came out imaginary.", "The lowest frequency is too near zero to tell whether the crystal would distort, since for such a vibration a real one under 20 cm⁻¹ can't be told from an imaginary one."]}}, "run_times": {"this_calculation": ["Our DFT code, HSE06 DFPT Γ-point phonons with their ground state (16 atoms, 3×3×3 k-mesh): 15 min on 32 vCPUs (Intel Xeon).", "Our DFT code, r²SCAN DFPT Γ-point phonons with their ground state, 2 runs (16 atoms): 50 s (32 k-points) and 76 s (3×3×3 k-mesh) on 16 vCPUs.", "Our DFT code, HSE06 single point (16 atoms, 16 k-points): 31 s on 16 vCPUs (AMD EPYC).", "Our DFT code, HSE06 DFPT permittivity and Born charges with their ground state (16 atoms, 16 k-points): 13 min on 32 vCPUs (Intel Xeon).", "Our DFT code, r²SCAN DFPT permittivity and Born charges with their ground state (16 atoms, 16 k-points): 1.9 min on 16 vCPUs (Intel Xeon).", "Our DFT code, r²SCAN DFPT permittivity and Born charges with their ground state (16 atoms, 32 k-points, 32-point k-mesh for the density and further k-points of its own for the field's response): 17 s on 16 vCPUs (Intel Xeon).", "Together these used 16 vCPU-hours."]}}